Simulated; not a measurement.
{"material": "Pt₃Sn(111) on CdF₂(111) (fluorite structure)", "family": "metal films on oxides and halides", "design": {"metal": "Pt3Sn(111)", "substrate": "CdF2(111)"}, "interface": "Pt₃Sn(111) on CdF₂(111) (fluorite structure)", "metal_structure": "L1₂", "model": "A clean film on a clean face, at 0 K. It is strained to a common cell with at least six of its atoms to a layer, and never to a smaller one or a multiple of that, even where the two lattices match, so it usually meets the face at many different sites. The work of adhesion is the work to part them, or twice the metal's surface energy if that is less. The contact angle follows from it by the Young–Dupré equation.", "method": "r²SCAN+rVV10 with PAW at 450 eV, in the DFT code. The learned potential PET-MAD searched for the face's reconstruction and the film's placing, and DFT relaxed the lowest that it found, with the ceramic's lower half held and the film's outer layers rigid. There is no dipole correction. Each material's crystal and surface energy, and an insulator's band edges, were calculated once beforehand, and aren't among this design's timed runs.", "check_against_measurements": {"summary": "The work of adhesion was compared with published wetting, mostly read at second hand (Harding 1970, Ogino 1973, Li 1992, Gladkikh 2015, and others). Nearly all is of liquid drops, whose works were divided by 0.78, the median ratio of the liquids' measured tensions to the calculated surface energies. On 46 pairs, changes were 0.73 J/m² off, against 0.84 for predicting none, but changes of substrate alone were no better than predicting none, and Fe, Co and Ni on silica came out about 1 J/m² too low. So the least change is supported only for a change of metal. A single contact angle, fitted to all pairs, does better, at 0.60. Pairs that reacted in the laboratory were left out, though some are allowed here, such as Ti on MgO. The angle was not scored, and the height and the barrier are unchecked. Three pairs that were found later, on Y₂O₃ and BaTiO₃, were missed by 0.4 to 0.6 J/m², and leave those figures nearly as they are. Only 16 of the listed crystals were compared, so the rest are unchecked, as are films of Sb, Bi and compounds.", "properties": {"work of adhesion": {"bar": "missed, with an error in a change of 0.73 J/m² where at most 0.45 was allowed, and 73% of signs right where 80% were needed", "least_change_taken_as_resolved": "0.8 J/m²"}}, "failed": {"a work of adhesion's change between two substrates": "an error in a change of 0.68 J/m², against a bar of 0.45 and 0.60 for predicting no change"}}, "warnings": ["A barrier below about 1 eV may be no barrier at all, since r²SCAN's Fermi level stops near its own conduction edge, which lies up to 0.8 eV below HSE06's.", "The film is perfectly ordered, and none of its elements is let gather at a face. Its contact angle is only formal."], "work_of_adhesion_J_per_m2": 0.7, "work_to_part_J_per_m2": 0.7, "work_to_part_before_sides_relax_J_per_m2": 0.84, "work_to_part_by_PET_MAD_J_per_m2": 0.38, "given_back_as_sides_relax_J_per_m2": {"film": 0.05, "ceramic": 0.1}, "contact_angle_degrees": 126, "metal_surface_energy_J_per_m2": 1.71, "ceramic_surface_energy_mean_of_both_faces_J_per_m2": 0.61, "first_layer_above_highest_ceramic_atom_angstrom": 2.32, "first_layer_to_nearest_ceramic_atom": {"Pt–F": {"least_angstrom": 2.4, "mean_angstrom": 2.86, "film_atoms": 9, "film_atoms_near_the_least": 3, "near_means_within_angstrom": 0.35}, "Pt–Cd": {"least_angstrom": 3.04, "mean_angstrom": 3.38, "film_atoms": 9, "film_atoms_near_the_least": 3, "near_means_within_angstrom": 0.35}, "Sn–F": {"least_angstrom": 2.37, "mean_angstrom": 2.5, "film_atoms": 3, "film_atoms_near_the_least": 3, "near_means_within_angstrom": 0.35}, "Sn–Cd": {"least_angstrom": 3.43, "mean_angstrom": 3.46, "film_atoms": 3, "film_atoms_near_the_least": 3, "near_means_within_angstrom": 0.35}}, "in_the_top_angstrom_of_a_cell_of_the_bare_face": "1 F and 1 Cd", "area_angstrom2": 87.2, "film_principal_strains": [0.0218, 0.0218], "angle_as_laid_between_film_shortest_in_plane_bond_and_face_shortest_repeat_degrees": 10.9, "k_mesh": [3, 3, 1], "electron_barrier_with_HSE06_edges_eV": 0.93, "ceramic_HSE06_gap_on_its_mesh_eV": 5.28, "barrier_range_over_the_middle_atoms_eV": 0.54, "barrier_definition": "The bulk's HSE06 conduction edge, lined up on the electrostatic potential at the slab's middle atoms, less the slab's r²SCAN+rVV10 Fermi level. The range is the span of those atoms' line-ups. That span is between single sites of a thin, relaxed slab, and isn't the mean's error. In 173 test designs the innermost atoms alone moved the mean by at most about 0.25 eV.", "bulk_HSE06_and_r2SCAN_edges_seconds_on_16_CPUs": 9, "crystals": ["CdF₂ is indexed in Fm-3m, with a = 5.364 Å, as DFT relaxed it. It started from the Crystallography Open Database's entry 9009006, which PET-MAD relaxed first.", "Pt₃Sn is indexed in Pm-3m, with a = 4.010 Å, as DFT relaxed it. It started from the Crystallography Open Database's entry 1523555, which PET-MAD relaxed first."], "structure_relaxed_by_PET_MAD": {"cell_angstrom": [[-1.897, 9.855, 0.0], [-7.586, -6.57, 0.0], [0.0, 0.0, 28.097]], "elements": ["F", "F", "F", "F", "F", "F", "F", "Cd", "Cd", "Cd", "Cd", "Cd", "Cd", "Cd", "F", "F", "F", "F", "F", "F", "F", "F", "F", "F", "F", "F", "F", "F", "Cd", "Cd", "Cd", "Cd", "Cd", "Cd", "Cd", "F", "F", "F", "F", "F", "F", "F", "F", "F", "F", "F", "F", "F", "F", "Cd", "Cd", "Cd", "Cd", "Cd", "Cd", "Cd", "F", "F", "F", "F", "F", "F", "F", "Pt", "Pt", "Pt", "Pt", "Pt", "Pt", "Pt", "Pt", "Pt", "Sn", "Sn", "Sn", "Pt", "Pt", "Pt", "Pt", "Pt", "Pt", "Pt", "Pt", "Pt", "Sn", "Sn", "Sn", "Pt", "Pt", "Pt", "Pt", "Pt", "Pt", "Pt", "Pt", "Pt", "Sn", "Sn", "Sn", "Pt", "Pt", "Pt", "Pt", "Pt", "Pt", "Pt", "Pt", "Pt", "Sn", "Sn", "Sn"], "positions_angstrom": [[-3.796, 2.188, 5.5], [-1.899, 5.473, 5.5], [-7.589, 2.188, 5.5], [-1.899, -1.097, 5.5], [-7.589, -4.382, 5.5], [-5.692, -1.097, 5.5], [-5.692, 5.473, 5.5], [-5.692, 1.092, 6.283], [-3.796, 4.377, 6.283], [-1.899, 7.662, 6.283], [-3.796, -2.193, 6.283], [-1.899, 1.092, 6.283], [-7.589, -2.193, 6.283], [-7.589, 4.377, 6.283], [-7.588, -0.002, 7.06], [-5.692, 3.282, 7.06], [-3.795, 6.568, 7.06], [-5.692, -3.288, 7.06], [-3.795, -0.002, 7.06], [-1.899, 3.282, 7.06], [-1.899, 9.853, 7.06], [-5.691, 1.094, 8.609], [-3.794, 4.379, 8.609], [-1.897, 7.664, 8.609], [-3.794, -2.191, 8.609], [-1.897, 1.094, 8.609], [-7.587, -2.191, 8.609], [-7.587, 4.379, 8.609], [-7.586, 0.0, 9.387], [-5.69, 3.285, 9.387], [-3.793, 6.57, 9.387], [-5.69, -3.285, 9.387], [-3.793, 0.0, 9.387], [-1.897, 3.285, 9.387], [0.0, 0.0, 9.387], [-3.772, 2.204, 10.251], [-1.892, 5.428, 10.212], [-7.57, 2.202, 10.235], [-1.881, -1.091, 10.186], [-7.592, -4.379, 10.26], [-5.695, -1.097, 10.235], [-5.72, 5.487, 10.216], [-7.634, 0.014, 11.774], [-5.643, 3.321, 11.802], [-3.784, 6.55, 11.71], [-5.723, -3.251, 11.84], [-3.768, -0.01, 11.766], [-1.888, 3.23, 11.905], [-1.873, 9.828, 11.806], [-3.804, 2.193, 12.578], [-1.925, 5.468, 12.468], [-7.572, 2.177, 12.535], [-1.881, -1.146, 12.429], [-7.573, -4.405, 12.568], [-5.652, -1.074, 12.526], [-5.685, 5.506, 12.48], [-5.696, 1.084, 13.248], [-3.775, 4.47, 13.428], [-1.966, 7.613, 13.42], [-3.712, -2.219, 13.351], [-1.903, 0.95, 13.379], [-7.612, -2.078, 13.372], [-7.539, 4.376, 13.314], [-10.265, 1.245, 15.667], [-15.678, -0.089, 15.851], [-13.798, 5.456, 15.785], [-12.872, 0.125, 15.719], [-10.894, 5.918, 15.834], [-16.674, 4.746, 15.801], [-12.466, 8.275, 15.676], [-8.987, 3.761, 15.84], [-14.624, 2.63, 15.798], [-11.926, 3.365, 15.626], [-9.796, 8.63, 15.599], [-13.84, -2.408, 15.654], [-10.599, 4.245, 18.056], [-16.269, 3.131, 18.043], [-12.454, -1.252, 18.013], [-13.404, 3.759, 18.041], [-11.514, 9.233, 18.005], [-15.3, -1.743, 18.066], [-11.57, 1.53, 17.999], [-9.664, 7.026, 18.065], [-15.381, 5.918, 18.041], [-12.509, 6.507, 17.942], [-8.731, 2.044, 17.947], [-14.338, 0.991, 17.965], [-13.115, 2.074, 20.282], [-11.218, 7.549, 20.282], [-15.012, -3.401, 20.282], [-10.27, 2.621, 20.282], [-15.96, 1.526, 20.282], [-14.063, 7.001, 20.282], [-12.167, 4.811, 20.282], [-10.27, 10.286, 20.282], [-14.063, -0.664, 20.282], [-11.218, -0.116, 20.282], [-9.322, 5.359, 20.282], [-15.012, 4.264, 20.282], [-9.954, 0.979, 22.597], [-15.644, -0.116, 22.597], [-13.747, 5.359, 22.597], [-12.799, 0.431, 22.597], [-10.902, 5.906, 22.597], [-16.592, 4.811, 22.597], [-12.799, 8.096, 22.597], [-9.006, 3.716, 22.597], [-14.696, 2.621, 22.597], [-11.851, 3.169, 22.597], [-9.954, 8.644, 22.597], [-13.747, -2.306, 22.597]]}, "structure_relaxed_by_DFT": {"cell_angstrom": [[-1.897, 9.855, 0.0], [-7.586, -6.57, 0.0], [0.0, 0.0, 28.097]], "elements": ["F", "F", "F", "F", "F", "F", "F", "Cd", "Cd", "Cd", "Cd", "Cd", "Cd", "Cd", "F", "F", "F", "F", "F", "F", "F", "F", "F", "F", "F", "F", "F", "F", "Cd", "Cd", "Cd", "Cd", "Cd", "Cd", "Cd", "F", "F", "F", "F", "F", "F", "F", "F", "F", "F", "F", "F", "F", "F", "Cd", "Cd", "Cd", "Cd", "Cd", "Cd", "Cd", "F", "F", "F", "F", "F", "F", "F", "Pt", "Pt", "Pt", "Pt", "Pt", "Pt", "Pt", "Pt", "Pt", "Sn", "Sn", "Sn", "Pt", "Pt", "Pt", "Pt", "Pt", "Pt", "Pt", "Pt", "Pt", "Sn", "Sn", "Sn", "Pt", "Pt", "Pt", "Pt", "Pt", "Pt", "Pt", "Pt", "Pt", "Sn", "Sn", "Sn", "Pt", "Pt", "Pt", "Pt", "Pt", "Pt", "Pt", "Pt", "Pt", "Sn", "Sn", "Sn"], "positions_angstrom": [[-3.796, 2.188, 5.5], [-1.899, 5.473, 5.5], [-7.589, 2.188, 5.5], [-1.899, -1.097, 5.5], [-7.589, -4.382, 5.5], [-5.692, -1.097, 5.5], [-5.692, 5.473, 5.5], [-5.692, 1.092, 6.283], [-3.796, 4.377, 6.283], [-1.899, 7.662, 6.283], [-3.796, -2.193, 6.283], [-1.899, 1.092, 6.283], [-7.589, -2.193, 6.283], [-7.589, 4.377, 6.283], [-7.588, -0.002, 7.06], [-5.692, 3.282, 7.06], [-3.795, 6.568, 7.06], [-5.692, -3.288, 7.06], [-3.795, -0.002, 7.06], [-1.899, 3.282, 7.06], [-1.899, 9.853, 7.06], [-5.691, 1.094, 8.609], [-3.794, 4.379, 8.609], [-1.897, 7.664, 8.609], [-3.794, -2.191, 8.609], [-1.897, 1.094, 8.609], [-7.587, -2.191, 8.609], [-7.587, 4.379, 8.609], [-7.586, 0.0, 9.387], [-5.69, 3.285, 9.387], [-3.793, 6.57, 9.387], [-5.69, -3.285, 9.387], [-3.793, 0.0, 9.387], [-1.897, 3.285, 9.387], [0.0, 0.0, 9.387], [-3.776, 2.197, 10.217], [-1.898, 5.432, 10.133], [-7.578, 2.198, 10.194], [-1.881, -1.092, 10.115], [-7.587, -4.38, 10.218], [-5.686, -1.1, 10.211], [-5.72, 5.491, 10.149], [-7.652, -0.002, 11.702], [-5.65, 3.324, 11.732], [-3.779, 6.552, 11.623], [-5.73, -3.246, 11.784], [-3.75, -0.022, 11.721], [-1.888, 3.228, 11.816], [-1.865, 9.828, 11.739], [-3.804, 2.214, 12.664], [-1.929, 5.461, 12.412], [-7.6, 2.15, 12.584], [-1.868, -1.147, 12.381], [-7.58, -4.395, 12.599], [-5.616, -1.092, 12.599], [-5.692, 5.492, 12.435], [-5.71, 1.077, 13.122], [-3.79, 4.52, 13.302], [-1.998, 7.586, 13.312], [-3.644, -2.265, 13.268], [-1.871, 0.924, 13.294], [-7.653, -2.071, 13.307], [-7.532, 4.391, 13.232], [-10.242, 1.209, 15.607], [-15.663, -0.085, 15.717], [-13.767, 5.479, 15.662], [-12.881, 0.158, 15.628], [-10.914, 5.928, 15.712], [-16.7, 4.759, 15.685], [-12.518, 8.253, 15.612], [-9.004, 3.747, 15.721], [-14.633, 2.616, 15.668], [-11.937, 3.36, 15.528], [-9.805, 8.623, 15.509], [-13.848, -2.417, 15.567], [-10.596, 4.255, 17.94], [-16.26, 3.156, 17.922], [-12.441, -1.252, 17.886], [-13.423, 3.763, 17.919], [-11.512, 9.271, 17.879], [-15.312, -1.727, 17.948], [-11.593, 1.531, 17.887], [-9.669, 7.032, 17.944], [-15.364, 5.912, 17.922], [-12.499, 6.498, 17.861], [-8.718, 2.069, 17.86], [-14.359, 0.998, 17.865], [-13.118, 2.085, 20.161], [-11.221, 7.56, 20.161], [-15.014, -3.39, 20.161], [-10.273, 2.632, 20.161], [-15.962, 1.538, 20.161], [-14.066, 7.013, 20.161], [-12.169, 4.823, 20.161], [-10.273, 10.298, 20.161], [-14.066, -0.652, 20.161], [-11.221, -0.105, 20.161], [-9.324, 5.37, 20.161], [-15.014, 4.275, 20.161], [-9.956, 0.99, 22.476], [-15.646, -0.105, 22.476], [-13.75, 5.37, 22.476], [-12.801, 0.442, 22.476], [-10.905, 5.918, 22.476], [-16.595, 4.822, 22.476], [-12.802, 8.108, 22.476], [-9.008, 3.728, 22.476], [-14.698, 2.632, 22.476], [-11.853, 3.18, 22.476], [-9.956, 8.655, 22.476], [-13.75, -2.295, 22.476]]}, "run_times": ["search of a film's placings with PET-MAD (111 atoms): 138 s on 16 vCPUs (AMD EPYC).", "r²SCAN+rVV10 relaxation of a slab, 5 runs (48 to 111 atoms): 34 to 502 s each on 16 vCPUs (AMD EPYC, Intel Xeon).", "r²SCAN+rVV10 levels of a slab (111 atoms): 107 s on 16 vCPUs (Intel Xeon)."]}